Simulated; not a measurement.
{"formula": "InGa3As4", "space_group": "P-43m", "property": "orbital make-up of the electronic states", "method": {"name": "r²SCAN+rVV10, with Löwdin's projections of the states", "program": "our DFT code", "known_error": "In our tests on 61 crystals, our DFT code and VASP agreed within 0.05 eV on a centre and 1 point on a share nine times in ten, but another choice of orbitals often changes a share by 10 to 60% of itself, and typically moves a centre by 0.1 eV, or by 0.3 for an early metal's d and 0.7 for a metal's p."}, "notes": ["Our DFT code projects the states on free atoms' orbitals, made orthogonal by Löwdin's method, and our own script averages over energy, so counts and shares are approximate.", "A shell's centre is the mean energy of the middle 80% of its filled states, over all its element's atoms, and its marks are the means around their 10% and 90% points. Its count includes its share of the bonds, so a formally empty shell has one too.", "Energies are from the valence-band top, and states are counted down to −17 eV. A shell may have gaps between its marks, so its centre is a mean and needn't be a level. Weight in a distant band can pull a mark far out, and the centre too.", "The shares of the highest filled and the lowest empty state are means over any states that are degenerate with them. Those within 0.3 eV can differ, since a flatter band nearby can outweigh that state.", "The rest of the states lies in shells that aren't named, such as most elements' outer s, or in no orbital, as between the atoms.", "These states are calculated without spin–orbit coupling, which would split In 5p."], "caution": "Some of these results are doubtful; see the notes after them.", "values": {"filled_shells": {"In 5s": {"electrons_per_atom": 1.0, "centre_eV": -5.98, "lower_mark_eV": -11.4, "upper_mark_eV": -2.9}, "In 5p": {"electrons_per_atom": 1.7, "centre_eV": null, "lower_mark_eV": null, "upper_mark_eV": -1.0}, "Ga 4s": {"electrons_per_atom": 1.1, "centre_eV": -7.0, "lower_mark_eV": -11.8, "upper_mark_eV": -3.8}, "Ga 4p": {"electrons_per_atom": 1.8, "centre_eV": null, "lower_mark_eV": null, "upper_mark_eV": -1.5}, "As 4s": {"electrons_per_atom": 1.4, "centre_eV": -10.93, "lower_mark_eV": -12.8, "upper_mark_eV": -6.8}, "As 4p": {"electrons_per_atom": 3.7, "centre_eV": -2.96, "lower_mark_eV": -6.3, "upper_mark_eV": -1.0}}, "shares_within_0.3_eV_of_the_valence_band_top_percent": {"As 4p": 83, "Ga 4p": 8, "In 5p": 6, "the rest": 2}, "shares_within_0.3_eV_of_the_conduction_band_bottom_percent": {"Ga 4s": 48, "As 4s": 31, "As 4p": 12, "In 5s": 4, "Ga 4p": 2, "In 5p": 1, "the rest": 3}, "shares_of_the_highest_filled_state_percent": {"As 4p": 87, "In 5p": 6, "Ga 4p": 5, "As 4s": 1, "the rest": 2}, "shares_of_the_lowest_empty_state_percent": {"Ga 4s": 53, "As 4s": 36, "In 5s": 6, "As 4p": 3, "the rest": 2}}, "structure": {"cell": {"a": 5.757}, "sites": [["In", "1a", 0, 0, 0], ["Ga", "3c", 0, 0.5, 0.5], ["As", "4e", 0.2596, 0.2596, 0.2596]], "relaxed_in": "r²SCAN+rVV10", "starting_structure": "an ordered model of a disordered alloy, made by putting other elements into a structure from the Materials Project or the Crystallography Open Database and relaxing it with the learned potential PET-OMat"}, "ground_state": {"method": "r²SCAN+rVV10", "program": "our DFT code", "energy_above_hull_meV_per_atom": 20, "magnetic_order": "none"}, "notes_on_the_results": {"notes": ["Part of In 5p lies far down, among the s bands, which pull its lower mark down to −11.4 eV, and can pull its centre too, which comes out at −4.18 eV, so neither is given as a value.", "Part of Ga 4p lies far down, among the s bands, which pull its lower mark down to −11.3 eV, and can pull its centre too, which comes out at −4.54 eV, so neither is given as a value.", "At the conduction-band bottom the band is so light that few k-points lie near it, so the shares within 0.3 eV of it may be off by 10 points.", "The remaining notes are on the crystal's structure and ground state.", "At its size, the gap in r²SCAN+rVV10 is typically 20 to 40% too narrow, by our tests, and can be under half the real one."]}, "run_times": {"this_property": ["Our DFT code, r²SCAN+rVV10 single point with density of states (8 atoms, 5×5×5 k-mesh, 10×10×10 k-mesh for the density of states): 11 s on 16 vCPUs (AMD EPYC)."]}}